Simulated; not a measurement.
{"material": "ZnO with Ca on 16.7% of the cation sites, stress-free", "wanted": "its permittivity, stiffness and piezoelectric constants", "series": ["ZnO with 8 X on cation sites, in a cell of 48 formula units, stress-free: the element X changes", "ZnO with n Ca on cation sites, in a cell of 48 formula units, stress-free: the number n changes", "Wurtzites with 8 Ca on cation sites, in a cell of 48 formula units, stress-free: the host changes"], "method": "Plane-wave PAW DFT in our DFT code, at 0 K, in a neutral periodic cell of 48 formula units, Zn40Ca8O48, with a smooth cutoff centred at 570 eV (510 in HSE06). Structures were searched with the learned potential PET-MAD, and relaxed on the forces of r²SCAN+rVV10. The cations are in one fixed quasi-random arrangement. The cell's a and c are relaxed, and it keeps its hexagonal shape. Values in r²SCAN, PBEsol, LDA and HSE06 are each relaxed again in that functional, on its own lattice. Gaps are between the last filled and the first empty level on four k-points that include Γ, after a search for lower electronic states. Optical permittivities and Born charges are by perturbation theory, on k-points that our DFT code refines. The ions' harmonic response, the stiffness and the Berry phases are by finite differences on a shifted 2×2×2 k-mesh, and in HSE06 on those four points.", "definitions": "Permittivities are relative and at fixed strain, stiffnesses are at fixed field, and piezoelectric constants are the proper ones. All are those of one domain, with no part from moving walls, hopping defects or a change of phase. Axis 3 is c, from a cation to the anion that it bonds along c, and the tensors are averaged about it. d33f = e33/C33 and e31f = e31 − e33·C13/C33 are a clamped film's, kt² = e33²/(e33² + ε₀·ε33·C33), and the sound speed is the longitudinal one at open circuit. The effective polar frequency is that at which one vibration with all the Born charges' strength would give the ions' part of the permittivity. The shifts are means along axis 3, for a field or a strain along it, and linearity is tested only there. Coordinations are Hoppe's effective ones.", "known_errors": ["Mean errors of r²SCAN+rVV10 against measurements at room temperature, with marks that were set beforehand: undoped wurtzites' stiffness, 5% on 15 values (mark 10%); undoped wurtzites' piezoelectric constants, 17% on 6 values (mark 20%); undoped wurtzites' static permittivity, 8% on 5 values (mark 15%); d33 in wurtzite alloys other than AlScN, 57% on 4 values (mark 30%), which misses; their gain in d33, 37% on 6 changes with doping (mark 50%); wurtzites' optical permittivity, 12% on 11 values (mark 10%) and 37% on 5 changes with doping (mark 50%), which misses.", "For ZnO and its alloys alone, the sizes were off by these amounts: static permittivity +12 to +18% (2 values); constants e +9 to +43% (3 values); constants d +71 to +122% (2 values); stiffness −19 to +14% (5 values); optical permittivity +13 to +20% (7 values).", "Most alloys' measured values are films' or resonators', and laboratories differ by up to about half, so that error may not all be the method's. Strained films, GaN's piezoelectric constants and hosts other than AlN, GaN and ZnO weren't checked against measurements.", "Against denser k-meshes, in three alloys, the semilocal permittivities, stiffnesses and e33 moved by 0.2% at most, and the shears' e by under 2%.", "In 8 polar cells VASP, along our DFT code's patterns of shifts, differed on average by 12.6% in the ions' part of ε33, 1.2% in e33 and 0.3% in C33.", "In 12 nitride alloys, the standard deviation between two or three quasi-random arrangements was 0 to 8% in e33, 1 to 12% in d33f and 0 to 5% in ε33."], "phases": {"wurtzite": {"static_permittivity_33": {"r²SCAN+rVV10": 9.85, "r²SCAN": 9.96, "PBEsol": 10.7, "LDA": 10.09, "HSE06": 9.47}, "static_permittivity_11": {"r²SCAN+rVV10": 8.37, "r²SCAN": 8.48, "PBEsol": 9.23, "LDA": 8.72, "HSE06": 8.02}, "optical_permittivity_33": {"r²SCAN+rVV10": 4.1, "r²SCAN": 4.06, "PBEsol": 4.66, "LDA": 4.55, "HSE06": 3.61}, "optical_permittivity_11": {"r²SCAN+rVV10": 4.06, "r²SCAN": 4.02, "PBEsol": 4.59, "LDA": 4.49, "HSE06": 3.58}, "e33_C_per_m2": {"r²SCAN+rVV10": 1.65, "r²SCAN": 1.57, "PBEsol": 1.49, "LDA": 1.59, "HSE06": 1.43}, "e31_C_per_m2": {"r²SCAN+rVV10": -0.67, "r²SCAN": -0.64, "PBEsol": -0.62, "LDA": -0.67, "HSE06": -0.58}, "e15_C_per_m2": {"r²SCAN+rVV10": -0.47, "r²SCAN": -0.45, "PBEsol": -0.44, "LDA": -0.47, "HSE06": -0.4}, "d33_pm_per_V": {"r²SCAN+rVV10": 28.1, "r²SCAN": 24.3, "PBEsol": 22.5, "LDA": 23.9, "HSE06": 19.1}, "d31_pm_per_V": {"r²SCAN+rVV10": -12.2, "r²SCAN": -10.7, "PBEsol": -10.1, "LDA": -10.7, "HSE06": -8.3}, "d15_pm_per_V": {"r²SCAN+rVV10": -13.6, "r²SCAN": -12.5, "PBEsol": -13.2, "LDA": -13.6, "HSE06": -10.1}, "d33f_pm_per_V": {"r²SCAN+rVV10": 10.65, "r²SCAN": 9.94, "PBEsol": 9.43, "LDA": 9.35, "HSE06": 8.82}, "e31f_C_per_m2": {"r²SCAN+rVV10": -1.85, "r²SCAN": -1.7, "PBEsol": -1.6, "LDA": -1.76, "HSE06": -1.46}, "thickness_coupling_kt2_percent": {"r²SCAN+rVV10": 16.8, "r²SCAN": 15.0, "PBEsol": 13.0, "LDA": 14.3, "HSE06": 13.1}, "C33_GPa": {"r²SCAN+rVV10": 155, "r²SCAN": 158, "PBEsol": 158, "LDA": 170, "HSE06": 162}, "C11_GPa": {"r²SCAN+rVV10": 186, "r²SCAN": 185, "PBEsol": 180, "LDA": 196, "HSE06": 187}, "C12_GPa": {"r²SCAN+rVV10": 123, "r²SCAN": 118, "PBEsol": 114, "LDA": 128, "HSE06": 111}, "C13_GPa": {"r²SCAN+rVV10": 111, "r²SCAN": 106, "PBEsol": 103, "LDA": 116, "HSE06": 100}, "C44_GPa": {"r²SCAN+rVV10": 34, "r²SCAN": 36, "PBEsol": 34, "LDA": 35, "HSE06": 40}, "sound_speed_along_c_km_per_s": {"r²SCAN+rVV10": 6.02, "r²SCAN": 6.03, "PBEsol": 5.96, "LDA": 6.11, "HSE06": 6.08}, "gap_eV": {"r²SCAN+rVV10": 1.69, "r²SCAN": 1.73, "PBEsol": 1.22, "LDA": 1.31, "HSE06": 2.94}, "lattice_constants_A": {"r²SCAN+rVV10": [3.318, 5.215], "r²SCAN": [3.327, 5.237], "PBEsol": [3.316, 5.245], "LDA": [3.274, 5.176], "HSE06": [3.337, 5.261]}, "what_explains_them_in_r²SCAN+rVV10": {"c_over_a": 1.572, "mean_u": 0.3876, "least_and_most_buckling_of_a_column_A": [0.31, 0.66], "volume_per_cation_site_A3": 24.86, "density_g_per_cm3": 5.154, "by_element": {"Zn": {"coordination": 4.0, "bond_A": 1.974, "bader_charge_e": 1.27, "born_charge_11_33_e": [2.06, 2.08], "shift_against_O_pm_per_MV_per_cm": 0.32, "shift_against_O_pm_per_percent_of_strain": 1.19}, "Ca": {"coordination": 4.0, "bond_A": 2.21, "bader_charge_e": 1.54, "born_charge_11_33_e": [2.26, 2.36], "shift_against_O_pm_per_MV_per_cm": 0.57, "shift_against_O_pm_per_percent_of_strain": 3.62}, "O": {"coordination": 3.8, "bond_A": 1.994, "bader_charge_e": -1.32, "born_charge_11_33_e": [-2.09, -2.13]}}, "effective_polar_frequency_11_33_per_cm": [401, 353], "ions'_part_of_the_permittivity_33": {"linear": 5.75, "between fields of ±1 MV/cm": 5.76}, "with_the_ions_clamped": {"e33_C_per_m2": -0.6, "C33_GPa": 268}, "ions'_part_of_e33_C_per_m2": {"linear": 2.25, "between strains of ±0.5%": 2.25}}}}, "changes": {"from": "ZnO, stress-free", "the wurtzite phase's static permittivity along c": {"r²SCAN+rVV10": 0.33, "r²SCAN": 0.31, "PBEsol": -0.16, "LDA": -0.02, "HSE06": 0.43, "methods_agree_on_the_sign": "no"}, "the wurtzite phase's e33, in C/m²": {"r²SCAN+rVV10": 0.32, "r²SCAN": 0.31, "PBEsol": 0.24, "LDA": 0.27, "HSE06": 0.27, "methods_agree_on_the_sign": "yes"}, "the wurtzite phase's d33 with its plane clamped, in pm/V": {"r²SCAN+rVV10": 4.7, "r²SCAN": 4.23, "PBEsol": 3.68, "LDA": 3.84, "HSE06": 3.52, "methods_agree_on_the_sign": "yes"}, "the wurtzite phase's thickness coupling kt², in %": {"r²SCAN+rVV10": 8.2, "r²SCAN": 7.2, "PBEsol": 6.1, "LDA": 6.8, "HSE06": 6.0, "methods_agree_on_the_sign": "yes"}, "the wurtzite phase's C33, in GPa": {"r²SCAN+rVV10": -68, "r²SCAN": -63, "PBEsol": -59, "LDA": -69, "HSE06": -57, "methods_agree_on_the_sign": "yes"}}, "r²SCAN+rVV10_structure_of_the_wurtzite_phase": {"cell_A": [[9.954, 0.0, 0.0], [0.0, 11.494, 0.0], [0.0, 0.0, 10.431]], "fractional_positions": {"Zn": "0.0022 0.0017 0.9988; 0.1638 0.2462 0.9965; 0.9984 0.1640 0.2515; 0.1617 0.4084 0.2464; 0.9921 0.0003 0.4998; 0.1567 0.2502 0.5022; 0.9975 0.1677 0.7492; 0.1661 0.4101 0.7525; 0.0098 0.5037 0.9949; 0.1564 0.7563 0.0002; 0.0019 0.6744 0.2519; 0.1585 0.9265 0.2467; 0.9942 0.5006 0.5086; 0.1565 0.7551 0.4990; 0.9954 0.6662 0.7461; 0.1575 0.9216 0.7526; 0.3290 0.9995 0.0058; 0.4994 0.2512 0.0057; 0.3293 0.1757 0.2449; 0.5120 0.4028 0.2548; 0.5057 0.2425 0.4948; 0.3290 0.1585 0.7555; 0.3317 0.4894 0.0178; 0.4982 0.7518 0.9972; 0.5032 0.9272 0.2535; 0.5040 0.7522 0.5078; 0.4970 0.9195 0.7477; 0.8343 0.2509 0.9952; 0.6717 0.1610 0.2563; 0.6739 0.9962 0.5056; 0.8337 0.2501 0.5056; 0.6697 0.1637 0.7436; 0.8412 0.4177 0.7581; 0.6653 0.4998 0.9990; 0.8427 0.7491 0.9961; 0.8393 0.9201 0.2527; 0.6770 0.5014 0.5123; 0.8337 0.7491 0.5046; 0.6731 0.6715 0.7548; 0.8409 0.9143 0.7462", "Ca": "0.3301 0.0050 0.4893; 0.5055 0.4023 0.7465; 0.3246 0.6730 0.2316; 0.3288 0.4927 0.4771; 0.3242 0.6693 0.7582; 0.6680 0.0013 0.9906; 0.8464 0.4134 0.2450; 0.6690 0.6748 0.2485", "O": "0.9966 0.0055 0.1875; 0.1593 0.2466 0.1865; 0.9950 0.1646 0.4425; 0.1357 0.4064 0.4332; 0.9972 0.0058 0.6892; 0.1659 0.2449 0.6937; 0.9986 0.1664 0.9389; 0.1701 0.4121 0.9444; 0.0248 0.5162 0.1828; 0.1459 0.7695 0.1853; 0.9955 0.6630 0.4426; 0.1449 0.9142 0.4339; 0.0042 0.4992 0.6987; 0.1451 0.7623 0.6876; 0.0038 0.6652 0.9351; 0.1664 0.9196 0.9428; 0.3312 0.0065 0.2015; 0.5055 0.2399 0.1948; 0.3284 0.1921 0.4330; 0.5266 0.4067 0.4482; 0.3268 0.9952 0.7012; 0.4960 0.2196 0.6816; 0.3340 0.1662 0.9472; 0.4968 0.4170 0.9578; 0.3384 0.4779 0.2137; 0.4998 0.7740 0.1816; 0.3310 0.6857 0.4516; 0.5175 0.9124 0.4422; 0.3216 0.4903 0.6885; 0.5130 0.7556 0.6972; 0.3266 0.6602 0.9788; 0.4802 0.9113 0.9357; 0.6721 0.9992 0.2027; 0.8330 0.2319 0.1834; 0.6736 0.1609 0.4469; 0.8340 0.4142 0.4573; 0.6709 0.9964 0.7004; 0.8332 0.2531 0.6965; 0.6645 0.1872 0.9311; 0.8391 0.4201 0.9518; 0.6576 0.4936 0.1862; 0.8502 0.7615 0.1840; 0.6676 0.6647 0.4603; 0.8334 0.9120 0.4437; 0.6851 0.5080 0.7023; 0.8349 0.7513 0.6931; 0.6684 0.6690 0.9493; 0.8526 0.9091 0.9336"}}, "run_times": ["one phase's search with PET-MAD, and its r²SCAN+rVV10 relaxations in our DFT code, 2 runs (96 atoms): 89 to 98 s each on 8 vCPUs (Intel Xeon).", "r²SCAN+rVV10 relaxations and responses to fields and strains, for 1 phase, in our DFT code (96 atoms): 3,857 s on 16 vCPUs (AMD EPYC).", "the phases relaxed again in r²SCAN, in our DFT code, with steps from PET-MAD (96 atoms): 50 s on 8 vCPUs (Intel Xeon).", "r²SCAN relaxations and responses to fields and strains, for 1 phase, in our DFT code (96 atoms): 5,581 s on 16 vCPUs (AMD EPYC 9755).", "the phases relaxed again in PBEsol, in our DFT code, with steps from PET-MAD (96 atoms): 36 s on 8 vCPUs (Intel Xeon).", "PBEsol relaxations and responses to fields and strains, for 1 phase, in our DFT code (96 atoms): 6,342 s on 16 vCPUs (Intel Xeon).", "the phases relaxed again in LDA, in our DFT code, with steps from PET-MAD (96 atoms): 48 s on 8 vCPUs (Intel Xeon).", "LDA relaxations and responses to fields and strains, for 1 phase, in our DFT code (96 atoms): 1,854 s on 16 vCPUs (AMD EPYC).", "HSE06 relaxations and responses to fields and strains, for 1 phase, in our DFT code (96 atoms): 15,505 s on 16 vCPUs (Intel Xeon)."]}